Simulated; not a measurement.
{"formula": "HgMn(SCN)4", "space_group": "I-4", "property": "refractive index and optical absorption", "method": {"name": "r²SCAN by independent particles, moved to HSE06's gap, without excitons, local fields, phonons or spin–orbit coupling", "program": "dft", "known_error": "We have no test on magnets, and in our tests on 54 other crystals with direct gaps over 1.2 eV, it missed the refractive index measured below the gap by 3% on average."}, "notes": ["In a magnet one shift for all transitions is crude, and those within an ion's own shell, which colour many such crystals, are missing. If p, d or f levels of Hg form a band edge, spin–orbit coupling mixes them, which can brighten a weak or forbidden transition, though not one that parity forbids, and can shrink the spread between polarisations.", "The onsets share the error of HSE06's gap. In our tests on 44 magnetic insulators of 3d metals, HSE06 missed the measured gap, mostly an edge of absorption, by 0.7 eV on average, and was usually too wide.", "The remaining notes are on the crystal's structure and ground state.", "r²SCAN can choose the wrong magnetic order, or give one to a crystal that really has none."], "caution": "Some of these results are doubtful; see the notes after them.", "structure": {"cell": {"a": 11.345, "c": 4.422}, "sites": [["Hg", "2a", 0, 0, 0], ["Mn", "2c", 0, 0.5, 0.25], ["C", "8g", 0.0785, 0.271, 0.8799], ["N", "8g", 0.0481, 0.3565, 0.0048], ["S", "8g", 0.1237, 0.1534, 0.7003]], "relaxed_in": "r²SCAN", "starting_structure": "a calculated one from the Materials Project"}, "values": {"refractive_index_at_long_wavelengths": 1.98, "electronic_permittivity": 3.92, "refractive_index_at_589_nm": 2.06, "refractive_index_at_589_nm_by_polarisation": {"across c": 2.15, "along c": 1.88}, "birefringence_at_long_wavelengths": 0.225, "birefringence_at_589_nm": 0.27, "abbe_number": 16, "onset_of_direct_absorption_at_1_per_μm_eV": 3.69, "onset_above_band_gap_eV": 0.23, "onset_of_direct_absorption_at_10_per_μm_eV": 4.01, "direct_absorption_at_589_nm_per_μm": 0, "efficiency_of_an_ideal_solar_cell_0.5_μm_thick_by_direct_absorption_percent": 0.5}, "ground_state": {"method": "r²SCAN", "program": "dft", "energy_above_hull_meV_per_atom": 260, "magnetic_order": "antiferromagnetic"}, "notes_on_the_results": {"notes": ["Every transition is moved up by 1.11 eV, which makes the least direct gap 3.66 eV, as in HSE06. The band gap in HSE06 is 3.46 eV, and without phonons nothing is absorbed between the two.", "The transition across r²SCAN's least direct gap is forbidden or nearly so: its Kane energy 2|p|²/m is under 0.01 eV. The first transition at that point whose mean Kane energy is 1 eV or more lies 1.35 eV higher.", "Some polarisation reaches 1 per μm at 3.67 eV, and at 3.93 eV all of them do, a spread of 0.27 eV. By axis, it is first reached at 3.68 eV across c and 3.93 eV along c.", "Up to 11 eV, the mean ε₂, smoothed by 0.1 eV, has peaks of 4.3 at 5.2 eV and 5.3 at 6.8 eV.", "The order of its spins splits polarisations that the given structure makes alike, so the spread of the onsets is unsure, and the birefringence may owe something to that order.", "The remaining notes are on the crystal's structure and ground state.", "Without a U, the gap in r²SCAN of a compound with moments on an open d shell can be several times too narrow."]}, "run_times": {"this_property": ["HSE06 single point with band energies (28 atoms, 15 k-points, bands at 7 k-points, spin-polarised): 1.8 min on 16 vCPUs (AMD EPYC).", "r²SCAN single point with independent-particle optics (28 atoms, 80 k-points, 40-point k-mesh for the optics, 214 bands, k·p interpolation between the k-points, spin-polarised): 2.3 min on 16 vCPUs (AMD EPYC).", "r²SCAN single point with independent-particle optics (28 atoms, 80 k-points, 1 k-point for the optics, 61 empty bands, spin-polarised): 77 s on 16 vCPUs (AMD EPYC).", "Together these used 86 vCPU-minutes."]}}